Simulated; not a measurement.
{"formula": "La8P3OTe4", "space_group": "R-3m", "property": "plasma frequency and Fermi velocity", "method": {"name": "r²SCAN+rVV10", "program": "The DFT code and BoltzTraP2 26.3.1", "known_error": "In our tests on 28 metals, its plasma frequencies missed the measured ones by 13% in the median and were mostly too high, most of all in the magnets Fe and FeSn, at 1.7 and 2.6 times the measured."}, "notes": ["BoltzTraP2 interpolated the bands from 3009 irreducible k-points. The sums over the Fermi surface are at 300 K, without spin–orbit coupling. The plasma frequency is Drude's, unscreened. All electrons are taken to have one mean free path λ, which isn't calculated. Correlations that make electrons heavier are left out."], "structure": {"cell": {"a": 8.523, "c": 22.153}, "sites": [["La", "6c", 0, 0, 0.2387], ["La", "18h", 0.16, 0.84, 0.5688], ["P", "9d", 0.5, 0, 0.5], ["O", "3b", 0, 0, 0.5], ["Te", "3a", 0, 0, 0], ["Te", "9e", 0.5, 0, 0]], "relaxed_in": "r²SCAN+rVV10", "starting_structure": "a calculated one from the Alexandria database"}, "values": {"plasma_frequency_eV": 2.4, "rms_fermi_velocity_1e5_m_per_s": 3.71, "resistivity_times_mean_free_path_1e-16_ohm_m2": 34.9, "lowest_plasma_frequency_eV": 1.58, "highest_plasma_frequency_eV": 2.72, "resistivity_times_mean_free_path_along_best_axis_1e-16_ohm_m2": 27.7, "resistivity_times_mean_free_path_along_worst_axis_1e-16_ohm_m2": 72.2}, "ground_state": {"method": "r²SCAN+rVV10", "program": "dft", "energy_above_hull_meV_per_atom": 96, "magnetic_order": "none"}, "notes_on_the_results": {"notes": ["The plasma frequency is 2.72 eV in the ab plane and 1.58 along c, with a root mean square of 2.40. On their own k-mesh, these sums have 0.47 states per eV and atom at the Fermi level.", "The resistivity times λ is 27.7 × 10⁻¹⁶ Ω m² in the ab plane and 72.2 along c, with a harmonic mean of 34.9."]}, "run_times": {"this_property": ["r²SCAN+rVV10 single point with band energies, 13 runs (16 atoms, 100 k-points): from 14 s (bands at 55 k-points) to 4.3 min (bands at 1,003 k-points) on 16 vCPUs, summing to 23 min.", "BoltzTraP2, band interpolation and Boltzmann transport, 6 runs (16 atoms, 5 bands): from 2 s (28 irreducible k-points) to 54 s (3,009 irreducible k-points) on 4 vCPUs (AMD EPYC), summing to 70 s.", "Together these used 6.2 vCPU-hours."]}}